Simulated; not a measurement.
{"formula": "Ge3Sb2O9", "space_group": "P6_3/m", "property": "Seebeck coefficient against doping and temperature", "of": {"carriers": "electrons"}, "method": {"name": "Boltzmann equation at a constant relaxation time, on HSE06's bands with spin–orbit coupling, as our own script fitted them to its levels and r²SCAN's", "program": "The DFT code and BoltzTraP2 26.3.1", "known_error": "In our only tests with gaps over 1 eV in r²SCAN, on three oxides and TiCoSb, whose gaps reach 2.2 eV, it fell short of all 14 measured coefficients, typically by a third. Our checks add no k-points between the lines that a note describes, so a value can occasionally be off by several times what they show, above all where many bands cross near an edge, as in a supercell."}, "notes": ["Each mass is that of one parabolic band with as many electrons and the same conductivity or Seebeck coefficient.", "The values without an axis are for grains of all orientations side by side.", "While one sign of carrier conducts, the coefficient depends on how the relaxation time changes with energy, and not on its length. The second set of values has scattering in proportion to the density of states, which in doped crystals missed measurements by more, nearly always falling short, and sometimes had the wrong sign.", "The highest power factor is sought among the dopings of 10¹⁷ to 10²¹ per cm³ that give the coefficient the carriers' own sign, and leave the Fermi level within 0.5 eV of the gap.", "Doping only moves the Fermi level in the static crystal's bands, which is crude at 10²¹ per cm³. Phonon drag and polarons are left out, and whether the crystal can be so doped or so heated isn't calculated.", "The remaining notes are on the crystal's structure and ground state.", "The gap in r²SCAN+rVV10 is typically 20 to 30% too narrow, by our tests."], "structure": {"cell": {"a": 7.061, "c": 9.54}, "sites": [["Ge", "6h", 0.0815, 0.29, 0.25], ["Sb", "4f", "1/3", "2/3", 0.5184], ["O", "6h", 0.2649, 0.1917, 0.25], ["O", "12i", 0.0976, 0.433, 0.0985]], "relaxed_in": "r²SCAN+rVV10", "starting_structure": "a measured one from the Crystallography Open Database"}, "values": {"net_doping_per_cm3": [1e+18, 1e+19, 1e+20, 1e+21], "seebeck_coefficient_microvolt_per_K": {"300 K": [-582, -385, -197, -50], "600 K": [-664, -466, -270, -87], "900 K": [-701, -503, -305, -111]}, "seebeck_coefficient_with_scattering_by_density_of_states_microvolt_per_K": {"300 K": [-529, -333, -151, null], "600 K": [-630, -433, -241, -84], "900 K": [-680, -482, -287, -104]}, "seebeck_coefficient_by_axis_microvolt_per_K": {"a": {"300 K": [-574, -376, -187, -43], "600 K": [-651, -453, -257, -77], "900 K": [-689, -491, -294, -102]}, "c": {"300 K": [-589, -392, -204, -53], "600 K": [-672, -474, -278, -92], "900 K": [-708, -510, -312, -116]}}, "conductivity_over_relaxation_time_1e18_per_ohm_m_s": {"300 K": [0.025, 0.25, 2.4, 20], "600 K": [0.023, 0.23, 2.2, 20], "900 K": [0.021, 0.21, 2.1, 19]}, "conductivity_over_relaxation_time_by_axis_1e18_per_ohm_m_s": {"a": {"300 K": [0.016, 0.16, 1.5, 11], "600 K": [0.013, 0.13, 1.3, 10], "900 K": [0.012, 0.12, 1.1, 9.4]}, "c": {"300 K": [0.043, 0.43, 4.3, 40], "600 K": [0.041, 0.41, 4.1, 39], "900 K": [0.04, 0.4, 3.9, 37]}}, "fermi_level_above_the_conduction_band_bottom_eV": {"300 K": [-0.11, -0.05, 0.02, 0.17], "600 K": [-0.28, -0.16, -0.03, 0.16], "900 K": [-0.46, -0.28, -0.1, 0.15]}, "conductivity_mass_in_electron_masses": {"300 K": [1.1, 1.1, 1.2, 1.4], "600 K": [1.2, 1.2, 1.3, 1.4], "900 K": [1.4, 1.4, 1.4, 1.5]}, "seebeck_mass_in_electron_masses": {"300 K": [2.0, 2.0, 2.0, 1.7], "600 K": [1.9, 1.9, 1.9, 1.5], "900 K": [1.7, 1.7, 1.6, 1.4]}, "highest_power_factor_over_relaxation_time_1e10_W_per_m_K2_s": {"300 K": 10, "600 K": 21, "900 K": 28}, "doping_at_that_power_factor_per_cm3": {"300 K": 2e+20, "600 K": 4e+20, "900 K": 4e+20}, "seebeck_coefficient_at_that_power_factor_microvolt_per_K": {"300 K": -144, "600 K": -166, "900 K": -178}, "gap_of_these_bands_eV": 4.45}, "ground_state": {"method": "r²SCAN+rVV10", "program": "dft", "energy_above_hull_meV_per_atom": 54, "magnetic_order": "none"}, "notes_on_the_results": {"notes": ["The bands are r²SCAN's, corrected by a fit to HSE06's own levels at 36 k-points. Near the edges the fit misses a point that is left out of it by about 2 meV, on average.", "The bands have a gap of 4.45 eV, against a gap of 3.63 eV in r²SCAN with spin–orbit coupling.", "Within 0.3 eV of their bottom, the conduction bands have minima at K (2 valleys). Valleys with a barrier of under 15 meV between them count as one. Where two bands cross, the interpolation can make the crossing look like a valley.", "The sums count the calculated bands' states within 1.2 eV of the band edges, with BoltzTraP2's limit on the Fermi function's argument (fd._FD_XMAX) set to 60. For the second set, our script finds the mean squared velocity at each energy in bins of 0.005 meV, on up to eight randomly shifted k-meshes.", "BoltzTraP2 interpolated the bands from 180 k-points that symmetry leaves distinct, and misses further points near the edges by about 1 meV. The crystal's lattice planes lie up to 9.5 Å apart, so each k-point near a band edge was put on a line of 16 across the zone, at right angles to those planes. As a check, the sums were repeated with lines of half as many, and with a Fourier series that is smoother from one line to the next, each time with other random shifts. That changes the given tables of Seebeck coefficients and conductivities by 5% or less, with a coefficient's size taken as at least 86 μV/K and at most 500. Any that it changes by over 5%, or doesn't give, is null, as is an axis's coefficient wherever its conductivity is. So is any mass or power factor that rests on one, or itself changes by over 10%, or whose best doping isn't settled."]}, "run_times": {"this_property": ["r²SCAN single point (28 atoms, 48 k-points): 13 s on 4 vCPUs (AMD EPYC).", "r²SCAN single point (28 atoms, 108 k-points): 10 s on 16 vCPUs (AMD EPYC).", "r²SCAN single point with band energies, 3 runs (28 atoms, 48 k-points): from 8 s (bands at 14 k-points) to 14 s (bands at 39 k-points) on 16 vCPUs (AMD EPYC), summing to 31 s.", "r²SCAN+SOC single point with band energies, 4 runs (28 atoms, 48 k-points): from 16 s (bands at 18 k-points) to 56 s (bands at 45 k-points) on 16 vCPUs (AMD EPYC), summing to 2.4 min.", "Gaussian-process model of a hybrid's correction to the bands, 3 runs: 2 s each on 4 vCPUs (AMD EPYC), summing to 6 s.", "HSE06+SOC single point with band energies, 5 runs (28 atoms, 18 k-points, bands at 6 k-points, light settings): 93 s to 2.6 min each on 32 vCPUs (AMD EPYC), summing to 12 min.", "r²SCAN+SOC single point with band energies, 2 runs (28 atoms, 48 k-points): 1.8 min (bands at 57 k-points) and 5.6 min (bands at 58 k-points) on 16 vCPUs (Intel Xeon).", "BoltzTraP2, band interpolation and Boltzmann transport, 3 runs (28 atoms, 8 bands): from 12 s (100 irreducible k-points) to 14 s (180 irreducible k-points) on 4 vCPUs (AMD EPYC), summing to 40 s.", "BoltzTraP2, band interpolation and search for valleys (28 atoms, 8 bands, 71 irreducible k-points): 3 s on 4 vCPUs (AMD EPYC).", "Together these used 9.0 vCPU-hours."]}}